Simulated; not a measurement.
{"material": "amorphous Sn₇₅Al₁₇Ga₈ oxide", "family": "amorphous oxide semiconductors", "design": {"base": "Sn", "second": "Al", "second_percent": 17, "third": "Ga", "third_percent": 8, "fourth": null, "fourth_percent": 0}, "nominal_atomic_percent": {"Al": 5.91, "Ga": 2.78, "O": 65.22, "Sn": 26.09}, "method": "The learned potential PET-MAD-S 1.6 cooled 6 melts of about 100 atoms (starting temperature 3300 to 3700 K) at 74 to 81 K/ps, with its pressure corrected to DFT's, to 45% of their starting temperature, and then to 300 K in a few ps. r²SCAN+rVV10 then relaxed each glass's atoms and volume at 0 K. Springs kept the hot anions from pairing. So fast a quench leaves more disorder than a real glass has, and the composition may really crystallise or unmix. VASP then calculated the cells in r²SCAN+rVV10 at one k-point, without spin. A cell counts as relaxed if no force is over 0.15 eV/Å. A learned potential proposes how the ions follow a strain or a field, and directions in which it slides are pinned. That can leave one cell's modulus a fifth too high. The moduli are Voigt's averages, an upper bound. Neighbours are counted within 1.32 times the cation's usual distance to its three nearest anions, and their means are over the cations. The mean bond length averages each kind of bond's median. The formation energy is from the elements' crystals and molecules, whose runs had their own cutoff and k-meshes, with no correction. The electrons' responses are plain r²SCAN's. ε∞ is from our DFT code, by perturbation theory on a 3×3×3 mesh, with the cells as VASP had relaxed them. The ions' part of κ is VASP's, with Born charges from a finite field at one k-point. The spectrum is VASP's, of independent electrons on a 3×3×3 mesh, with the empty bands raised by HSE06's shift. Tauc's line is fitted where α is 30,000 to 200,000 per cm, and no gap is given where it ends well below the cells' lowest transitions. The index is at 633 nm, from our DFT code's ε∞, with that spectrum's dispersion.", "check_against_measurements": {"summary": "Against measurements on dense films and bulk glasses of oxides and oxynitrides, this method's mean error, and its root-mean-square error in a change, were: density 1% low and 5% (45 cases); Young's modulus 18% low and 21% (29 cases); index 1% high and 3% (34 cases); dielectric constant κ 3% low and 37% (76 cases); Tauc gap 13% low and 23% (31 cases, and 1 with no value). Over amorphous materials of all sorts, they were 1% high and 2% for 50 bond lengths, and 1% high and 13% for 53 coordination numbers. No formation energy or thermal conductivity was compared. Those cases had ε∞ from VASP's finite field at one k-point, so the index and κ with our DFT code's ε∞ haven't been compared with measurements.", "properties": {"density": {"bar": "met", "least_change_taken_as_resolved": "12%"}, "Young's modulus": {"bar": "missed, with an error in a change of 21% (23% among films), against a bar of 11% and 64% for predicting no change", "least_change_taken_as_resolved": "26%"}, "refractive index": {"bar": "missed, with an error in a change of 4.1% among films, against a bar of 3.5% and 19% for predicting no change", "least_change_taken_as_resolved": "7%"}, "dielectric constant κ": {"bar": "missed, with an error in a change of 37% (45% among films), against a bar of 15% and 90% for predicting no change", "least_change_taken_as_resolved": "57%"}, "mean bond length": {"bar": "missed, with an error in a change of 2.7% among films, against a bar of 2% and 22% for predicting no change", "least_change_taken_as_resolved": "4%"}, "mean coordination number": {"bar": "missed, with an error in a change of 13% (15% among films), against a bar of 10% and 69% for predicting no change", "least_change_taken_as_resolved": "17%"}}}, "density_g_per_cm3": {"mean": 6.189, "standard_error": 0.064, "cells": 6}, "youngs_modulus_gpa": {"mean": 142.97, "standard_error": 6.459, "cells": 6}, "refractive_index": {"mean": 2.096, "standard_error": 0.01, "cells": 4}, "static_dielectric_constant": {"mean": 14.191, "standard_error": 0.274, "cells": 4}, "mean_coordination": {"mean": 5.683, "standard_error": 0.047, "cells": 6}, "mean_bond_length_angstrom": {"mean": 2.028, "standard_error": 0.006, "cells": 6}, "formation_energy_ev_per_atom": {"mean": -1.975, "standard_error": 0.01, "cells": 6}, "reuss_lower_bound_on_youngs_modulus_gpa": 134.089, "neighbours": {"Al": {"O": {"number": 4.914, "median_distance_angstrom": 1.847}}, "Ga": {"O": {"number": 5.0, "median_distance_angstrom": 1.913}}, "O": {"Al": {"number": 0.441, "median_distance_angstrom": 1.847}, "Ga": {"number": 0.218, "median_distance_angstrom": 1.913}, "Sn": {"number": 2.372, "median_distance_angstrom": 2.073}}, "Sn": {"O": {"number": 5.929, "median_distance_angstrom": 2.073}}}, "notes_on_the_results": {"remarks": ["HSE06's highest filled and lowest empty levels at Γ, which may be a defect's, lie 2.57, 2.26, 2.06, 2.47 eV apart in the cells. It puts the six levels on each side of the gap 1.14 eV further apart, on average, than r²SCAN does.", "No Tauc gap is given, since the fitted line ends below the cells' lowest transitions.", "The cells' own indices are 2.072, 2.095, 2.120, 2.095, and those cells' mean density is 6.274 g/cm³."]}, "run_times": ["r²SCAN response to a field in our DFT code, 4 runs (98 to 103 atoms): 25 to 31 s each on one H100."]}